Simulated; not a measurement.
{"material": "amorphous SiO₂/largely crystalline HfO₂ with an oxide layer of 75% Ga and 25% Sm", "family": "dipole layers between amorphous silica and largely crystalline hafnia", "design": {"dopant": "Ga", "codopant": "Sm", "share": 25}, "added_cations_1e14_per_cm2": {"Ga": 5.44, "Sm": 1.81}, "method": "Learned potentials made this structure. NEP89 quenched the two films, and PET-MAD relaxed them, and then, with every mass set to 25 u, melted the middle of the stack at 5000 K, held it at 3200 K for 4.5 ps, cooled it to 1400 K in 9 ps and then to 100 K, and relaxed it. r²SCAN in our DFT code at 500 eV (PAW, Γ point, dipole correction) then relaxed it for up to 12 steps, towards 0.12 eV/Å. Atoms tagged 0 stayed where the potentials put them, and those tagged 2 moved as one body. The undoped stacks' and crystalline oxides' values were calculated beforehand in our DFT code, with the same PAW files. A threshold shift is the vacuum step of a blank, which is the same stack with a layer of HfO₂, less this stack's. The learned potential is poor for open 4f shells, so it melted Y in place of Sm, and only the DFT relaxation tells the two apart. There Sm is trivalent, with its 4f electrons held in the core, so their levels are left out of the gap.", "check_against_measurements": "This method missed its check: for six elements, differences between mean shifts were 0.32 V off, where 0.25 was allowed and predicting no change gives 0.44. That supports a large change's direction, and not its size. The other quantities are unchecked. No measured shift was compared for Ga. No measured shift was compared for Sm.", "limits": "There is no silicon channel, gate metal or fixed charge, and the layer was put at the interface by hand. The potentials have no explicit long-range electrostatics. PET-MAD's energies favour large dipoles more than r²SCAN's do, so it probably exaggerates differences between layers. The slab's free faces can set its gap. The melt's height is fixed by an assumed volume for each oxide, which the added thickness mostly repeats.", "note": "This is one small glass. Its step scatters from glass to glass by 0.6 to 1.2 V, depending on the layer, so only the mean of many is a prediction. A state's shares are as our DFT code divides it among the atoms, and another division would give other shares.", "caution": "Some of these results are doubtful; see the notes after them.", "zero_of_the_shifts": "The blank only adds HfO₂ to HfO₂, which should shift nothing, yet its vacuum step lies 0.26 ± 0.05 V from that of the stack with no layer, for an unknown cause. So the zero of these shifts is unsure by about that much, and those from the blank were mostly more negative than the measured ones. This layer's mean shift is negative from the blank and positive from the stack with no layer, so the calculation doesn't show which way it moves a threshold.", "threshold_shift_of_all_cells_V": {"mean": -0.118, "standard_error": 0.086, "cells": 127, "mean_from_the_stack_with_no_layer": 0.145}, "r2SCAN": {"vacuum_step_hafnia_less_silica_eV": -1.495, "slab_gap_eV": 4.473, "highest_filled_state_shares": {"Si": 0.02, "O": 0.95, "Hf": 0.01, "Ga": 0.01, "Sm": 0.02}, "lowest_empty_state_shares": {"Si": 0.0, "O": 0.42, "Hf": 0.56, "Ga": 0.01, "Sm": 0.0}, "threshold_shift_V": 0.022, "largest_force_left_eV_per_angstrom": 0.11, "dopants": {"Ga": {"effective_coordination_number": 4.48, "oxygen_bond_angstrom": 1.904, "share_of_its_oxygens_on_Si": 0.16, "share_of_its_oxygens_on_Hf": 0.63}, "Sm": {"effective_coordination_number": 4.45, "oxygen_bond_angstrom": 2.285, "share_of_its_oxygens_on_Si": 0.38, "share_of_its_oxygens_on_Hf": 0.25}}, "Si_O_Si_bridges": 44, "oxygens_on_one_Si": 8, "O_O_bonds": 0}, "structure_from_the_learned_potentials": {"cell_angstrom": [10.5, 10.5, 29.0], "elements": "Si Si O O O O O Si O O Si O O O Si O O O Si O O Si Si O O O O Si O O O O Si O Si O Si O Si O O O O O Si O Si Si Si O O Si Si O O O O O O Si O O O O O Si O Si Si O Si O O O O Hf O Hf Hf Hf O O O O O O Hf Hf Hf O O O Hf Hf Hf O O O O O Hf O O O O Hf Hf O O Hf O Hf O O O Hf Hf O O O Hf Hf O O Hf O Hf Hf O Hf O Hf O O O O O O O O O O O O Ga Ga Ga O Sm Sm O O O O Ga O O Ga O O O O O Ga", "tags": "00011101010000001100100100011011000111101101111110000000010110110001011022212212211211211212211211212222111122221212121212111122212211111111222211111111111111111111", "positions_angstrom": [[7.484, 8.54, 6.301], [7.099, 0.85, 6.289], [1.597, 6.34, 5.958], [4.889, 0.704, 12.075], [8.412, 5.758, 16.332], [8.402, 9.175, 11.665], [4.735, 9.194, 8.967], [1.908, 10.223, 11.098], [6.748, 2.186, 5.423], [8.969, 1.224, 11.241], [2.865, 2.581, 6.426], [6.34, 3.605, 7.533], [8.898, 7.745, 6.347], [1.711, 3.65, 5.989], [1.023, 4.974, 6.6], [5.766, 0.5, 7.189], [0.445, 2.768, 11.498], [0.435, 7.185, 12.664], [5.43, 6.338, 6.064], [4.28, 2.982, 5.786], [6.597, 2.506, 11.568], [6.027, 9.98, 8.439], [9.657, 0.68, 8.119], [8.592, 3.649, 10.538], [5.428, 6.012, 7.679], [2.886, 7.628, 7.915], [1.308, 4.886, 8.202], [1.924, 3.4, 11.844], [1.884, 6.569, 10.319], [9.919, 5.189, 6.408], [6.517, 0.297, 9.819], [1.723, 4.87, 12.474], [6.574, 5.019, 8.316], [10.076, 2.051, 8.914], [5.82, 3.424, 5.992], [2.248, 1.08, 10.249], [5.703, 1.32, 10.822], [2.849, 2.435, 12.78], [1.885, 4.066, 16.22], [6.456, 7.503, 5.634], [4.693, 2.051, 9.83], [10.378, 5.436, 10.577], [7.07, 8.876, 7.849], [1.638, 4.151, 17.932], [7.112, 4.041, 11.095], [6.328, 4.696, 9.849], [0.981, 6.096, 11.668], [3.566, 0.966, 13.038], [9.298, 10.147, 10.822], [3.097, 2.569, 8.025], [2.08, 8.963, 5.829], [1.762, 10.338, 6.66], [2.645, 7.499, 6.31], [8.332, 1.097, 7.309], [2.472, 10.2, 8.103], [7.482, 9.965, 5.489], [10.321, 6.966, 8.359], [2.573, 8.984, 10.327], [4.007, 6.961, 5.621], [0.753, 5.975, 9.289], [2.49, 10.345, 12.587], [2.395, 1.121, 5.905], [9.351, 10.036, 9.207], [2.664, 3.595, 10.411], [0.201, 0.15, 6.989], [9.241, 6.435, 7.238], [7.943, 5.784, 7.929], [9.714, 2.503, 10.477], [3.154, 8.936, 8.837], [0.337, 9.951, 11.338], [3.13, 2.291, 9.589], [5.884, 4.93, 5.336], [5.661, 4.11, 21.647], [5.664, 7.611, 21.64], [8.189, 0.617, 21.841], [0.153, 7.575, 19.566], [8.186, 7.615, 21.838], [4.405, 0.611, 23.224], [5.474, 0.674, 19.419], [9.654, 4.113, 23.236], [2.935, 7.608, 21.831], [1.536, 7.657, 18.055], [6.912, 4.068, 18.135], [0.414, 0.624, 21.643], [9.546, 2.308, 19.697], [0.52, 4.097, 15.44], [4.406, 4.109, 23.23], [8.097, 2.379, 18.22], [2.803, 9.326, 18.4], [5.695, 2.363, 23.604], [1.604, 5.81, 19.937], [0.41, 4.111, 21.653], [9.655, 7.614, 23.225], [8.163, 5.766, 18.37], [0.224, 4.074, 19.539], [3.255, 2.357, 23.659], [4.302, 9.441, 19.734], [6.808, 2.286, 19.999], [0.446, 9.366, 23.587], [9.151, 7.589, 18.215], [1.823, 9.362, 22.12], [0.413, 7.61, 21.642], [2.939, 0.614, 21.834], [3.256, 9.359, 23.645], [6.812, 5.875, 20.024], [0.063, 0.535, 19.561], [5.478, 4.173, 19.524], [8.584, 2.283, 16.174], [8.505, 5.869, 23.658], [9.658, 0.615, 23.228], [5.666, 0.621, 21.645], [1.819, 2.361, 22.133], [1.588, 9.348, 20.016], [5.694, 9.362, 23.592], [4.278, 5.949, 19.822], [7.071, 5.863, 22.13], [2.708, 2.144, 18.24], [8.186, 4.114, 21.85], [4.284, 2.393, 19.499], [3.256, 5.864, 23.656], [5.469, 7.609, 19.439], [7.073, 9.366, 22.128], [1.563, 2.395, 19.945], [4.357, 4.528, 17.83], [5.149, 1.426, 15.934], [6.436, 1.174, 17.683], [4.404, 7.608, 23.22], [1.818, 5.858, 22.132], [8.508, 9.364, 23.656], [2.905, 6.008, 18.315], [0.445, 5.866, 23.604], [7.071, 2.365, 22.135], [6.815, 9.382, 19.689], [9.015, 0.393, 17.94], [7.649, 9.103, 16.574], [1.477, 0.514, 18.079], [9.606, 5.754, 19.848], [5.354, 3.249, 15.406], [9.573, 9.344, 19.902], [2.727, 2.669, 16.283], [8.507, 2.364, 23.664], [5.694, 5.862, 23.596], [0.447, 2.361, 23.607], [2.935, 4.11, 21.847], [8.306, 0.265, 15.994], [4.774, 4.844, 16.009], [7.301, 5.522, 13.958], [5.911, 6.036, 15.204], [8.095, 1.881, 13.657], [9.454, 8.553, 13.398], [6.871, 5.068, 12.264], [2.889, 5.352, 16.021], [9.256, 0.094, 14.398], [6.588, 7.078, 17.823], [7.24, 7.303, 16.005], [6.732, 0.802, 14.931], [8.382, 4.016, 14.179], [9.234, 4.106, 15.855], [3.99, 0.532, 17.685], [9.438, 4.06, 17.915], [4.017, 7.698, 17.923], [7.928, 7.275, 14.216], [3.936, 0.707, 14.554], [8.235, 9.2, 18.436]]}, "structure_after_r2SCAN": {"cell_angstrom": [10.5, 10.5, 29.0], "elements": "Si Si O O O O O Si O O Si O O O Si O O O Si O O Si Si O O O O Si O O O O Si O Si O Si O Si O O O O O Si O Si Si Si O O Si Si O O O O O O Si O O O O O Si O Si Si O Si O O O O Hf O Hf Hf Hf O O O O O O Hf Hf Hf O O O Hf Hf Hf O O O O O Hf O O O O Hf Hf O O Hf O Hf O O O Hf Hf O O O Hf Hf O O Hf O Hf Hf O Hf O Hf O O O O O O O O O O O O Ga Ga Ga O Sm Sm O O O O Ga O O Ga O O O O O Ga", "tags": "00011101010000001100100100011011000111101101111110000000010110110001011022212212211211211212211211212222111122221212121212111122212211111111222211111111111111111111", "positions_angstrom": [[7.484, 8.54, 6.301], [7.099, 0.85, 6.289], [1.597, 6.34, 5.958], [4.951, 0.662, 11.987], [8.996, 5.501, 16.309], [8.475, 9.17, 11.688], [4.735, 9.194, 8.967], [1.972, 10.189, 11.123], [6.748, 2.186, 5.423], [9.061, 1.215, 11.244], [2.865, 2.581, 6.426], [6.34, 3.605, 7.533], [8.898, 7.745, 6.347], [1.711, 3.65, 5.989], [1.023, 4.974, 6.6], [5.766, 0.5, 7.189], [0.553, 2.758, 11.469], [0.863, 7.238, 12.638], [5.43, 6.338, 6.064], [4.28, 2.982, 5.786], [6.67, 2.453, 11.458], [6.027, 9.98, 8.439], [9.657, 0.68, 8.119], [8.693, 3.657, 10.526], [5.428, 6.012, 7.679], [2.886, 7.628, 7.915], [1.308, 4.886, 8.202], [2.049, 3.332, 11.862], [2.035, 6.479, 10.233], [9.919, 5.189, 6.408], [6.603, 0.239, 9.798], [1.873, 4.816, 12.455], [6.574, 5.019, 8.316], [10.076, 2.051, 8.914], [5.82, 3.424, 5.992], [2.325, 1.04, 10.27], [5.774, 1.28, 10.75], [2.942, 2.355, 12.832], [2.415, 3.709, 16.18], [6.456, 7.503, 5.634], [4.769, 1.949, 9.714], [10.459, 5.527, 10.644], [7.07, 8.876, 7.849], [2.175, 3.799, 17.881], [7.195, 3.985, 11.062], [6.392, 4.7, 9.862], [1.213, 6.075, 11.638], [3.691, 0.884, 13.025], [9.355, 10.135, 10.823], [3.097, 2.569, 8.025], [2.08, 8.963, 5.829], [1.762, 10.338, 6.66], [2.645, 7.499, 6.31], [8.332, 1.097, 7.309], [2.472, 10.2, 8.103], [7.482, 9.965, 5.489], [10.321, 6.966, 8.359], [2.577, 8.939, 10.325], [4.007, 6.961, 5.621], [0.784, 5.988, 9.287], [2.578, 10.284, 12.608], [2.395, 1.121, 5.905], [9.392, 10.028, 9.212], [2.823, 3.526, 10.45], [0.201, 0.15, 6.989], [9.241, 6.435, 7.238], [7.943, 5.784, 7.929], [9.798, 2.496, 10.481], [3.154, 8.936, 8.837], [0.396, 9.943, 11.344], [3.203, 2.236, 9.572], [5.884, 4.93, 5.336], [6.309, 3.76, 21.594], [6.311, 7.261, 21.588], [8.837, 0.267, 21.788], [0.775, 7.245, 19.519], [8.834, 7.265, 21.785], [5.053, 0.261, 23.172], [6.095, 0.327, 19.364], [10.302, 3.763, 23.184], [3.583, 7.258, 21.779], [2.131, 7.31, 17.995], [7.467, 3.77, 18.08], [1.062, 0.274, 21.59], [10.148, 1.991, 19.65], [1.041, 3.744, 15.414], [5.054, 3.759, 23.177], [8.666, 2.082, 18.171], [3.399, 8.989, 18.346], [6.342, 2.013, 23.551], [2.231, 5.466, 19.878], [1.058, 3.761, 21.6], [10.303, 7.264, 23.172], [8.766, 5.45, 18.348], [0.806, 3.743, 19.496], [3.903, 2.007, 23.606], [4.914, 9.106, 19.666], [7.434, 1.94, 19.938], [1.094, 9.016, 23.534], [9.757, 7.262, 18.199], [2.471, 9.012, 22.067], [1.06, 7.26, 21.59], [3.587, 0.264, 21.781], [3.904, 9.009, 23.592], [7.424, 5.534, 19.984], [0.667, 0.233, 19.515], [6.07, 3.817, 19.484], [8.965, 2.074, 16.087], [9.153, 5.519, 23.605], [10.306, 0.265, 23.175], [6.313, 0.271, 21.592], [2.467, 2.011, 22.08], [2.215, 8.985, 19.965], [6.342, 9.012, 23.539], [4.898, 5.578, 19.726], [7.719, 5.513, 22.077], [3.322, 1.85, 18.235], [8.834, 3.764, 21.797], [4.893, 2.017, 19.514], [3.904, 5.514, 23.603], [6.065, 7.276, 19.402], [7.721, 9.016, 22.076], [2.173, 2.074, 19.91], [4.862, 4.017, 17.802], [5.546, 1.075, 15.867], [6.998, 0.862, 17.613], [5.051, 7.258, 23.167], [2.466, 5.508, 22.079], [9.155, 9.014, 23.603], [3.494, 5.659, 18.246], [1.093, 5.516, 23.551], [7.718, 2.015, 22.082], [7.443, 9.05, 19.632], [9.591, 0.126, 17.876], [8.294, 8.785, 16.522], [2.082, 0.208, 18.06], [10.218, 5.425, 19.821], [5.949, 2.873, 15.269], [10.2, 9.032, 19.83], [3.282, 2.327, 16.244], [9.155, 2.014, 23.611], [6.342, 5.512, 23.544], [1.094, 2.011, 23.554], [3.583, 3.76, 21.794], [8.734, 0.032, 15.976], [5.317, 4.416, 15.988], [7.681, 5.293, 13.93], [6.408, 5.69, 15.299], [8.302, 1.734, 13.65], [9.729, 8.483, 13.373], [6.995, 4.9, 12.324], [3.441, 4.988, 16.004], [9.657, 0.03, 14.364], [7.19, 6.785, 17.812], [7.77, 6.997, 16.003], [7.082, 0.341, 14.932], [8.862, 3.872, 14.09], [9.738, 3.856, 15.761], [4.561, 0.204, 17.636], [9.998, 3.744, 17.876], [4.609, 7.348, 17.889], [8.28, 7.029, 14.188], [4.251, 0.552, 14.473], [8.863, 8.892, 18.369]]}, "notes_on_the_results": {"known_limit": "Where our DFT code holds a lanthanide's 4f shell in the core, it uses pslibrary's PAW files with an added f projector. That projector was set by agreement with VASP, so a repeat in VASP isn't wholly independent. "}, "run_times": ["melt and quench of 2 cells with the learned potential PET-MAD, 64 runs (164 atoms): 2,119 to 5,181 s each on 4 vCPUs (AMD EPYC, Intel Xeon).", "r²SCAN relaxation in our DFT code, 128 runs (164 atoms): 123 to 855 s each on 16 vCPUs (AMD EPYC, Intel Xeon).", "HSE06 single point in our DFT code, 4 runs (164 atoms): 440 to 937 s each on 16 vCPUs (AMD EPYC, Intel Xeon)."]}